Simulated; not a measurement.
{"formula": "CuMn3Br8", "space_group": "C2/m", "property": "orbital make-up of the electronic states", "method": {"name": "r²SCAN+U+rVV10 (U = 1.7 eV on Mn), with Löwdin's projections of the states", "program": "our DFT code", "known_error": "In our tests on eleven compounds of Cr to Ni, VASP's U, which acts on other orbitals than our DFT code's, gave the d states 1 to 9 points more of the valence edge, in one made the lowest empty state another band's, and moved the d states' centre up by up to 0.4 eV and the anion's p down by up to 0.6 in the five where those were compared, while another choice of orbitals often changes a share by 10 to 60% of itself."}, "notes": ["Our DFT code projects the states on free atoms' orbitals, made orthogonal by Löwdin's method, and our own script averages over energy, so counts and shares are approximate.", "A shell's centre is the mean energy of the middle 80% of its filled states, over all its element's atoms, and its marks are the means around their 10% and 90% points. Its count includes its share of the bonds, so a formally empty shell has one too.", "Energies are from the valence-band top, and states are counted down to −12 eV, or −17 for Br 4p. A shell may have gaps between its marks, so its centre is a mean and needn't be a level. Weight in a distant band can pull a mark far out, and the centre too.", "The U lowers the filled states of the shell that it acts on and raises the empty ones, so these figures depend on its size.", "The shares of the highest filled and the lowest empty state are means over any states that are degenerate with them. Those within 0.3 eV can differ, since a flatter band nearby can outweigh that state.", "The rest of the states lies in shells that aren't named, such as most elements' outer s, or in no orbital, as between the atoms. Most metals' empty p shells aren't projected on, so their neighbours' counts and shares take in part of that weight.", "These states are calculated without spin–orbit coupling, which would split Br 4p.", "The remaining notes are on the crystal's structure and ground state.", "r²SCAN binds monovalent Cu in halides too weakly against divalent Cu and the metal, by 0.3 to 0.5 eV for each Cu atom in our tests against measurement. So it makes the real CuCl, CuBr and CuI unstable, and halides with less Cu too stable.", "r²SCAN+U+rVV10 can choose the wrong magnetic order, or give one to a crystal that really has none."], "caution": "The crystal's structure or ground state is in some doubt; see the notes after the results.", "values": {"filled_shells": {"Cu 3d": {"electrons_per_atom": 9.5, "centre_eV": -2.42, "lower_mark_eV": -3.9, "upper_mark_eV": -1.0}, "Mn 3d": {"electrons_per_atom": 5.2, "centre_eV": -3.39, "lower_mark_eV": -4.3, "upper_mark_eV": -1.3}, "Br 4p": {"electrons_per_atom": 5.5, "centre_eV": -2.44, "lower_mark_eV": -4.3, "upper_mark_eV": -0.6}}, "shares_within_0.3_eV_of_the_valence_band_top_percent": {"Br 4p": 70, "Mn 3d": 15, "Cu 3d": 14, "the rest": 1}, "shares_within_0.3_eV_of_the_conduction_band_bottom_percent": {"Br 4p": 51, "Cu 3d": 47, "Mn 3d": 1, "the rest": 2}, "shares_of_the_highest_filled_state_percent": {"Br 4p": 62, "Cu 3d": 36, "Mn 3d": 1, "the rest": 1}, "shares_of_the_lowest_empty_state_percent": {"Cu 3d": 51, "Br 4p": 45, "Mn 3d": 1, "the rest": 3}}, "structure": {"cell": {"a": 13.078, "b": 7.724, "c": 7.702, "beta": 126.17}, "sites": [["Cu", "2a", 0, 0, 0], ["Mn", "2b", 0, 0.5, 0], ["Mn", "4e", 0.25, 0.25, 0], ["Br", "4i", 0.231, 0, 0.2319], ["Br", "4i", 0.2463, 0, 0.7545], ["Br", "8j", -0.0003, 0.2514, 0.7563]], "relaxed_in": "r²SCAN+U+rVV10 (U = 1.7 eV on Mn)", "starting_structure": "a calculated one from the Alexandria database"}, "ground_state": {"method": "r²SCAN+U+rVV10", "program": "our DFT code", "energy_above_hull_meV_per_atom": 23, "magnetic_order": "antiferromagnetic"}, "notes_on_the_results": {"notes": ["The remaining notes are on the crystal's structure and ground state.", "In its magnetic order, a distortion shifts atoms by up to 0.01 Å, which is averaged out in the structure that is given.", "The electrons with a U may settle in several states, and this is the lowest that a search found in this cell.", "The crystal has moments on Cu, which has no U, and in our tests on such compounds so narrow a gap in r²SCAN+U+rVV10 was typically a seventh of HSE06's."]}, "run_times": {"this_property": ["Our DFT code, r²SCAN+U+rVV10 single point with density of states (24 atoms, 48 k-points, 336-point k-mesh for the density of states, spin-polarised): 6.6 min on 16 vCPUs (Intel Xeon)."]}}